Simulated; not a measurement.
{"formula": "VRhZn", "space_group": "P4/nmm", "property": "optical response and colour of a metal", "method": {"name": "r²SCAN", "program": "dft", "known_error": "In our tests on 21 metals, its reflectance near 633 nm missed the measured one by 4 percentage points in the median, but by 19 to 28 in copper, TiN and AuAl₂, and in an earlier test by 38 in VN."}, "notes": ["The spectrum is that of independent particles, without local fields or spin–orbit coupling. The free electrons' damping isn't calculated, but taken as 0.1 eV. The transitions between bands are smeared by 0.1 eV, and their lifetimes, which would smooth peaks and dips, are left out.", "A reflectance is a flat surface's at normal incidence, and the colour is that of its mirror reflection in daylight. They and ε are means over polarisations. The film is free-standing and has that mean ε, and the sunlight is AM1.5G. The sphere is far smaller than the wavelength, and a value for a range is a mean over photon energy. The dip is the lowest clear local minimum from 390 to 750 nm, and its place is only rough.", "The lowest plasmon is taken as the first energy at which ε₁ rises through zero with an ε₂ under 2, or under 5 if that zero is sharp. The strongest peak of energy loss can lie far higher. Over 8 eV ε₁ often grazes zero, so the plasmon can be many eV wide, and another zero could have counted. Its energy hasn't been tested against measurement."], "structure": {"origin_choice": 2, "cell": {"a": 2.972, "c": 9.097}, "sites": [["V", "2c", 0.25, 0.25, 0.0837], ["Rh", "2c", 0.25, 0.25, 0.7579], ["Zn", "2c", 0.25, 0.25, 0.4162]], "relaxed_in": "r²SCAN", "starting_structure": "a guess, made by putting other elements into another crystal's structure, and relaxing or resizing it with learned potentials"}, "values": {"unscreened_plasma_energy_of_free_electrons_eV": 2.69, "least_unscreened_plasma_energy_over_polarisations_eV": 1.39, "polarisation_of_plasmon_and_onset": "across c", "lowest_plasmon_eV": 12.16, "interband_onset_eV": null, "reflectance_percent": {"450 nm": 60, "550 nm": 60, "633 nm": 63, "650 nm": 63}, "permittivity_at_633_nm": {"ε1": 2.0, "ε2": 38}, "dip_in_reflectance": {"wavelength_nm": 420, "reflectance_percent": 57}, "interband_ε2": {"0.5 eV": 38, "0.75 eV": 40, "1 eV": 50, "1.25 eV": 48, "1.5 eV": 42, "2 eV": 35, "3 eV": 26, "5 eV": 10}, "colour_CIELAB": {"L*": 82, "a*": 1, "b*": 1, "C*": 1}, "sunlight_absorbed_by_an_opaque_piece_percent": 38, "daylight_through_a_10_nm_film_percent": 13, "width_of_hyperbolic_range_eV": 0.0, "absorption_of_a_small_sphere_in_water_um2_per_um3": {"400 to 700 nm": 9.0, "700 to 1350 nm": 2.8}, "mean_interband_ε2_from_800_to_2500_nm": 45}, "ground_state": {"method": "r²SCAN", "program": "dft", "energy_above_hull_meV_per_atom": 6, "magnetic_order": "none"}, "notes_on_the_results": {"notes": ["The free electrons' plasma energy is 2.69 eV (3.1 across c and 1.4 along c). The plasmon is given for light polarised across c, where the crystal conducts best. That polarisation's ε₁ first rises through zero at 0.37 eV, but with an ε₂ of 58 that is too damped to count as a plasmon. The lowest zero that is sharp, or has little loss, is the plasmon at 12.16 eV.", "Up to 8 eV, the mean ε₂ of the transitions between bands has a local peak of 54 at 1.1 eV. For light polarised across c, the ε₂ of the transitions between bands is already over 1 at 0.3 eV, the lowest energy that is looked at, so no onset is given. A clear window, in which it stays under 1 just above the plasmon, is looked for only where the plasmon lies under 5 eV.", "The absorption of a small sphere of it in water has no strong, clear peak between 0.5 and 5 eV, but rises to 47 μm² per μm³ by 5 eV. The sphere's plasmon needs ε₁ near −3.5 and a small ε₂.", "From 1.97 eV to 2.22 eV, ε₁ is negative for one polarisation and positive for another, and that is the widest of several such stretches. But to count as hyperbolic it has to be larger in size than ε₂ in both, and no such range is 0.05 eV wide. Within that stretch it comes nearest at 2.04 eV, where ε is −1.0 + 33i across c and 5.3 + 36i along c."]}, "run_times": {"this_property": ["r²SCAN single point with independent-particle optics (6 atoms, 726 k-points, 363-point k-mesh for the optics, 89 bands, k·p interpolation between the k-points): 81 s on 4 vCPUs (AMD EPYC)."]}}